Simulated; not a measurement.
{"film": "amorphous InGaZnO₄", "defect": "one added H", "method": "Plane-wave PAW DFT in VASP 6.6.1, with the potentials In_d, Ga_d_GW, Zn, O and H, at 450 eV, in a periodic amorphous cell of about 72 metal atoms, made self-consistent at the one k-point (¼, ¼, ¼). Each run begins with a rough one in PBEsol, which in a charged cell gives a BRMIX warning, as it starts from neutral atoms. Every run is a single point at a structure that r²SCAN relaxed in our DFT code, in a cell that a learned potential had quenched. A defect's structure is a minimum from a search about one site. It needn't be the lowest there, nor its charge the stable one. The cell has one defect for about 100 O, and a uniform background cancels any charge. Its O are matched to the perfect film's by the least movement, which also names any vacant site, and a distance from the defect is from the nearest of that site and its H. r²SCAN and LAK are meta-GGAs, and HSE06 is a screened hybrid. A hyperfine coupling, as ESR or ENDOR sees it, is between the cell's one unpaired electron and a nucleus, with the atoms at rest, scalar relativity and no spin–orbit coupling. It has an isotropic (Fermi contact) part and a dipolar one, and its principal values include both. The core's polarisation is included for O, and left out for the metals. The nuclear g-factors are 5.586 for ¹H, −0.758 for ¹⁷O, 1.231 for ¹¹⁵In, 1.344 for ⁶⁹Ga and 0.350 for ⁶⁷Zn, from PySCF's table. An atom's spin is that within its own sphere, so the atoms' spins add up to less than one, and H's small sphere holds only about 37% of a neutral H atom's. The spread is the share of the atoms over which the spin lies, by the participation ratio of their spins' sizes. The pattern's standard deviation is that in field of all the ESR lines together, resolved splittings included, from the couplings of all the cell's In, Ga and H, taken as those isotopes, over all directions, at a g of 2 and in a much greater field. It isn't one line's width, and where one nucleus gives most of it, ESR may see separate lines. In, Ga and Zn count as bonded to O within 2.65, 2.35 and 2.5 Å, and to H within 2.45, 2.2 and 2.25, and H to O within 1.3.", "film's_making": "The film is modelled by 8 cubic, periodic and stoichiometric cells of 168 atoms, with no surface and no hydrogen of their own. A learned potential cooled each from a melt, at 10 K/ps from 1,900 to 700 K, at no pressure. r²SCAN relaxed the cells to zero pressure, though a cube keeps a shear stress of about 1 GPa, and aged them: it put a vacancy (neutral, and +2) or a proton at each O, or a hydride beside each metal atom, relaxed, undid that and relaxed again, and kept any form that was over 0.04 eV lower with no O–O or metal–metal bond. A wider search can still find lower ones. A sputtered or ALD film isn't made so, and its structure may differ.", "known_errors": "Such a form is almost never the stable one, and many sites have none. Of about 2,100, 99% lay over the mean of the two neighbouring charges in HSE06, and a neutral H atom by 1.7 to 3.2 eV. In eight small radicals in r²SCAN, each element's largest principal values were on average within 3% of those of PySCF with all electrons. In another, whose spin lies in a p orbital of O, r²SCAN's isotropic part there was 50% too large, and HSE06's 4%. At a Zn with spin in its d shell, the core's term that is left out can exceed the isotropic coupling. In six defects' cells in r²SCAN, four k-points moved the largest isotropic coupling by at most 3%, though in three the gap closed, so a larger cell, which wasn't tried, might not hold the electron so. LAK's and HSE06's values are at r²SCAN's structure, and would differ at their own. No second code has repeated a film.", "lab_check": "Against the largest principal values at ten nuclei, of interstitial Zn in ZnSe, H in CaF₂, muonium in MgO and the radicals ZnH, GaO and InO, HSE06's median miss was 5%, with eight within 30%, which passes our bars of 15% and three quarters. r²SCAN's was 5%, and LAK's 6%. But the only Ga and In among them, in GaO and InO, were 46 and 68% too small in HSE06, 30 and 44% in r²SCAN, and 10 and 12% in LAK. We found no measured coupling of a vacancy, or in a film.", "series": "Hyperfine couplings: added H atoms in amorphous InGaZnO₄", "cell": {"name": "cell 4, site 92", "atoms_with_no_defect": "In24 Ga24 Zn24 O96", "side_Å": 12.96, "film's_density_g/cm³": 5.84}, "charge": "0", "hydrogen_is": "H on metal", "atoms_within_4_Å_of_the_defect_or_described_below,_by_their_numbers_in_this_cell,_xyz_in_Å": "H 168: 0.00 0.00 0.00; Zn 51: -0.24 -0.41 -1.66; O 151: 1.04 1.08 -1.90; O 115: 0.70 -1.30 1.96; O 124: -1.84 0.89 1.43; O 167: 0.15 -2.34 -1.09; O 76: -2.24 -0.72 -1.07; Zn 64: 1.30 -2.33 0.54; Zn 55: -0.85 -0.21 2.61; Ga 37: 1.96 2.07 -0.67; Zn 48: 2.00 0.20 2.25; O 97: 2.67 1.29 0.81; Ga 24: -3.10 0.13 0.30; O 142: 0.51 0.96 3.37; In 0: -1.82 -2.98 -0.73; O 121: -0.70 -0.61 -3.53; Ga 33: 0.98 1.92 -3.59", "electrons": "one fewer than O²⁻, OH⁻, H⁻ and H₂ need, as with a neutral H atom or a hole on O", "energy_over_the_mean_of_the_two_neighbouring_charges'_forms_(at_−1,_the_one_that_was_searched_as_H⁻_on_metal)_in_HSE06_in_dft,_which_is_positive_if_this_form_is_never_the_stable_one_eV": 2.08, "spin's_spread": {"r²SCAN": 0.031, "LAK": 0.032, "HSE06": 0.027}, "atom_with_the_most_spin_in_its_sphere": {"r²SCAN": "H 168", "LAK": "H 168", "HSE06": "H 168"}, "nuclei,_which_are_any_H_and_the_atoms_with_the_most_spin_or_contact_density": [{"nucleus": "¹H of atom 168", "neighbours_(and_how_many_O_each_metal_has)": "Zn at 1.73 Å (4 O); nearest O at 2.42 and 2.46 Å", "spin_in_s,_p_and_d": {"r²SCAN": "0.270 0.001 0.000", "LAK": "0.270 0.001 0.000", "HSE06": "0.292 0.000 0.000"}, "isotropic_coupling_MHz": {"r²SCAN": 1036, "LAK": 1030, "HSE06": 1107}, "principal_values_MHz": {"r²SCAN": [1035, 1036, 1039], "LAK": [1030, 1030, 1032], "HSE06": [1106, 1106, 1110]}}, {"nucleus": "⁶⁷Zn of atom 51", "neighbours": "O at 1.93, 1.97, 2.05 and 2.11 Å; H at 1.73 Å; nearest metal In at 3.16 Å", "from_the_defect_Å": 1.73, "in_the_perfect_film": "O at 1.93, 1.94, 2.00 and 2.07 Å; nearest metal In at 3.12 Å", "moved_from_there_Å": 0.1, "spin_in_s,_p_and_d": {"r²SCAN": "0.000 0.008 0.083", "LAK": "-0.001 0.006 0.089", "HSE06": "0.003 0.013 0.071"}, "isotropic_coupling_MHz": {"r²SCAN": -4.2, "LAK": -7.5, "HSE06": 5.9}, "principal_values_MHz": {"r²SCAN": [-7.3, 17.6, -22.7], "LAK": [-10.7, 15.3, -27.2], "HSE06": [1.7, -11.2, 27.2]}}, {"nucleus": "¹⁷O of atom 151", "neighbours_(and_how_many_O_each_metal_has)": "Ga at 1.83 Å (4 O), Ga at 1.88 Å (4 O), Zn at 1.97 Å (4 O)", "from_the_defect_Å": 2.42, "in_the_perfect_film": "Ga at 1.83 Å (4 O), Ga at 1.90 Å (4 O), Zn at 1.94 Å (4 O)", "moved_from_there_Å": 0.14, "spin_in_s,_p_and_d": {"r²SCAN": "0.008 0.079 0.000", "LAK": "0.008 0.083 0.000", "HSE06": "0.008 0.075 0.000"}, "isotropic_coupling_MHz": {"r²SCAN": -69, "LAK": -72, "HSE06": -67}, "principal_values_MHz": {"r²SCAN": [-54, -54, -100], "LAK": [-57, -58, -102], "HSE06": [-52, -53, -96]}}, {"nucleus": "¹⁷O of atom 76", "neighbours_(and_how_many_O_each_metal_has)": "Ga at 1.83 Å (4 O), Zn at 2.04 Å (4 O), Zn at 2.11 Å (4 O), In at 2.33 Å (6 O)", "from_the_defect_Å": 2.58, "in_the_perfect_film": "Ga at 1.83 Å (4 O), Zn at 2.06 Å (4 O), Zn at 2.07 Å (4 O), In at 2.32 Å (5 O)", "moved_from_there_Å": 0.05, "spin_in_s,_p_and_d": {"r²SCAN": "0.003 0.056 0.000", "LAK": "0.003 0.058 0.000", "HSE06": "0.003 0.051 0.000"}, "isotropic_coupling_MHz": {"r²SCAN": -23.8, "LAK": -26.2, "HSE06": -23.1}, "principal_values_MHz": {"r²SCAN": [-12.5, -12.7, -46.1], "LAK": [-15.4, -15.7, -47.7], "HSE06": [-12.8, -12.9, -43.6]}}, {"nucleus": "⁶⁹Ga of atom 33", "neighbours": "O at 1.79, 1.83, 1.88 and 1.89 Å; nearest metal Ga at 3.08 Å", "from_the_defect_Å": 4.19, "in_the_perfect_film": "O at 1.79, 1.83, 1.90 and 1.90 Å; nearest metal Ga at 3.06 Å", "moved_from_there_Å": 0.06, "spin_in_s,_p_and_d": {"r²SCAN": "0.001 0.004 0.002", "LAK": "0.001 0.004 0.002", "HSE06": "0.001 0.004 0.002"}, "isotropic_coupling_MHz": {"r²SCAN": 15.6, "LAK": 12.7, "HSE06": 15.1}, "principal_values_MHz": {"r²SCAN": [11.6, 12.0, 23.3], "LAK": [8.5, 8.9, 20.6], "HSE06": [11.3, 11.6, 22.3]}}, {"nucleus": "⁶⁷Zn of atom 64", "neighbours": "O at 1.86, 1.91, 1.99 and 2.11 Å; nearest metal In at 2.97 Å", "from_the_defect_Å": 2.72, "in_the_perfect_film": "O at 1.85, 1.91, 1.99 and 2.11 Å; nearest metal In at 2.97 Å", "moved_from_there_Å": 0.03, "spin_in_s,_p_and_d": {"r²SCAN": "-0.002 -0.002 0.002", "LAK": "-0.002 -0.002 0.002", "HSE06": "-0.002 -0.002 0.001"}, "isotropic_coupling_MHz": {"r²SCAN": -7.9, "LAK": -8.1, "HSE06": -7.5}, "principal_values_MHz": {"r²SCAN": [-7.4, -7.9, -8.3], "LAK": [-7.6, -8.1, -8.6], "HSE06": [-7.3, -7.5, -7.9]}}, {"nucleus": "⁶⁹Ga of atom 37", "neighbours": "O at 1.82, 1.83, 1.85 and 1.91 Å; nearest metal In at 2.92 Å", "from_the_defect_Å": 2.92, "in_the_perfect_film": "O at 1.81, 1.83, 1.85 and 1.91 Å; nearest metal In at 2.93 Å", "moved_from_there_Å": 0.04, "spin_in_s,_p_and_d": {"r²SCAN": "-0.001 -0.001 0.000", "LAK": "-0.001 -0.002 0.000", "HSE06": "-0.001 -0.001 0.000"}, "isotropic_coupling_MHz": {"r²SCAN": -16.4, "LAK": -20.1, "HSE06": -16.9}, "principal_values_MHz": {"r²SCAN": [-15.6, -16.6, -17.0], "LAK": [-19.4, -20.2, -20.7], "HSE06": [-16.2, -16.9, -17.4]}}, {"nucleus": "¹¹⁵In of atom 0", "neighbours": "O at 2.05, 2.10, 2.11, 2.25, 2.33 and 2.64 Å; nearest metal Zn at 3.12 Å", "from_the_defect_Å": 3.57, "in_the_perfect_film": "O at 2.05, 2.11, 2.11, 2.25 and 2.32 Å; nearest metal Zn at 3.12 Å", "moved_from_there_Å": 0.03, "spin_in_s,_p_and_d": {"r²SCAN": "-0.001 -0.001 0.000", "LAK": "-0.001 -0.001 0.000", "HSE06": "-0.001 -0.001 0.000"}, "isotropic_coupling_MHz": {"r²SCAN": -24.8, "LAK": -27.6, "HSE06": -19.7}, "principal_values_MHz": {"r²SCAN": [-24.6, -24.8, -25.0], "LAK": [-27.4, -27.5, -28.0], "HSE06": [-19.6, -19.8, -19.8]}}], "ESR_pattern's_standard_deviation_mT": {"whole": {"r²SCAN": 18.7, "LAK": 18.7, "HSE06": 19.9}, "without_the_nucleus_that_adds_most": {"r²SCAN": 2.9, "LAK": 3.2, "HSE06": 2.4}}, "run_times": ["r²SCAN single point with spin, and hyperfine couplings, in VASP (169 atoms): 2,054 s on 16 vCPUs (Intel Xeon).", "LAK single point with spin, and hyperfine couplings, in VASP (169 atoms): 2,454 s on 16 vCPUs (Intel Xeon).", "HSE06 single point with spin, and hyperfine couplings, in VASP (169 atoms): 3,079 s on 32 vCPUs (Intel Xeon)."]}